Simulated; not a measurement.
{"formula": "Cd4ZnSe5", "space_group": "R3m", "property": "piezoelectric response", "method": {"name": "r²SCAN+rVV10, from the Berry phases and stresses of strained cells, the Born charges and the vibrations at Γ, at 0 K, with the response to a field in r²SCAN", "program": "dft", "known_error": "In our tests of r²SCAN on three crystals like wurtzite, d₃₃ was 2 to 20% from the measured one, and a soft crystal's coefficients, or those whose electrons' and atoms' parts largely cancel, can be much further off."}, "notes": ["The coefficients are the independent ones of one domain, in Voigt's notation, with x along a and y in the plane of a and b. e is for a held strain, and d for a free crystal."], "caution": "Some of these results are doubtful; see the notes after them.", "structure": {"cell": {"a": 4.24, "c": 52.336}, "sites": [["Cd", "3a", 0, 0, 0], ["Cd", "3a", 0, 0, 0.1965], ["Cd", "3a", 0, 0, 0.4018], ["Cd", "3a", 0, 0, 0.5983], ["Zn", "3a", 0, 0, 0.7986], ["Se", "3a", 0, 0, 0.0503], ["Se", "3a", 0, 0, 0.2468], ["Se", "3a", 0, 0, 0.4523], ["Se", "3a", 0, 0, 0.6485], ["Se", "3a", 0, 0, 0.8452]], "relaxed_in": "r²SCAN+rVV10", "starting_structure": "a calculated one from the Alexandria database"}, "values": {"largest_longitudinal_e_C_per_m2": 0.21, "largest_longitudinal_d_pC_per_N": 4.6, "largest_shear_d_pC_per_N": 8.2, "size_of_hydrostatic_d_pC_per_N": 0.5, "largest_longitudinal_g_mV_m_per_N": 50.9, "largest_thickness_coupling_k2_percent": 0.6, "largest_shear_thickness_coupling_k2_percent": 1.6, "largest_clamped_film_e31f_C_per_m2": 0.22, "largest_harvesting_figure_GPa": 0.6, "e_C_per_m2": {"e15": -0.12, "e22": -0.13, "e31": -0.12, "e33": 0.2}, "d_pC_per_N": {"d15": -6.8, "d22": -2.3, "d31": -2.4, "d33": 4.2}, "elastic_constants_GPa": {"C11": 80.2, "C12": 43.4, "C13": 40.9, "C33": 93.1, "C44": 13.4, "C14": -6.5}}, "ground_state": {"method": "r²SCAN+rVV10", "program": "dft", "energy_above_hull_meV_per_atom": 18, "magnetic_order": "none"}, "notes_on_the_results": {"notes": ["The longitudinal e is largest in size along (x, y, z) = (0.00, 0.93, 0.37), at −0.21 C/m². Of that, +0.76 comes from the electrons with the atoms held, and −0.97 from the atoms' shifts, to which the vibration at 173 cm⁻¹ (60% Se and 39% Cd, by kinetic energy) gives −0.52.", "A plate's most nearly longitudinal thickness vibration has a coupling k² of up to 0.6%, with the plate's normal along (x, y, z) = (0.00, 0.93, 0.37). Along it, the static permittivity with the cell held is 10.0, and the stiffness against stretching is 85 GPa. A shear thickness vibration's k² is up to 1.6%, with the normal along (x, y, z) = (0.00, 0.57, 0.82). Its motion is along (x, y, z) = (0.00, 0.85, −0.53), with an e of 0.18 C/m² in size and a stiffness at zero field of 23.7 GPa. The static permittivity along that normal is 9.8.", "In a film that its substrate holds in the plane, the transverse coefficient e₃₁,f, which is the charge on its faces for a stretch in the plane, is up to 0.22 C/m² in size, with the film's normal along (x, y, z) = (0.00, 0.94, 0.34). With that normal, e₃₁,f is +0.22 C/m² for a stretch along (x, y, z) = (0.00, −0.34, 0.94), against +0.17 for one across that. Of the +0.22, −0.75 comes from the electrons with the atoms held, and +0.97 from the atoms' shifts. The harvesting figure e₃₁,f²/ε is up to 0.6 GPa, with the normal along (x, y, z) = (0.00, 0.94, 0.34), where the film's relative permittivity is 10.1.", "In size, the largest longitudinal d is 4.6 pC/N, along (x, y, z) = (0.00, 0.91, 0.41). The largest voltage coefficient g of a plate with electrodes on its faces, which is d over the free crystal's permittivity, both along its normal, is 50.9 mV m/N, along (x, y, z) = (0.00, 0.91, 0.41). The largest shear coefficient of any cut is 8.2 pC/N in size, with the field along a, and the shear in a plane that contains the field. The hydrostatic coefficient, which is the polarisation that an equal pressure on all sides gives, is 0.5 pC/N in size. For a field along the polar axis, in whichever sense gives the larger result, the least of the three principal strain coefficients is −2.4 pC/N.", "The electrons' and the atoms' parts largely cancel, so e and the figures that follow from it are rough.", "The remaining notes are on the crystal's structure and ground state.", "At its size, the gap in r²SCAN+rVV10 is typically 20 to 40% too narrow, by our tests, and can be under half the real one."]}, "run_times": {"this_property": ["r²SCAN+rVV10 finite-difference Γ-point phonons with their ground state (10 atoms, 100 k-points): 1.8 min on 16 vCPUs (AMD EPYC).", "r²SCAN DFPT permittivity and Born charges with their ground state (10 atoms, 100 k-points, 675-point k-mesh for the density and further k-points of its own for the field's response): 94 s on 16 vCPUs (AMD EPYC).", "r²SCAN+rVV10 single point with Berry-phase polarisation, 5 runs (10 atoms, 8×8×8 k-mesh): 73 s to 2.5 min each on 16 vCPUs (AMD EPYC), summing to 10 min.", "Together these used 3.6 vCPU-hours."]}}